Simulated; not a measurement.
{"formula": "CrNiPdPt", "space_group": "I-4m2", "property": "orbital make-up of the electronic states", "method": {"name": "r²SCAN, with Löwdin's projections of the states", "program": "our DFT code", "known_error": "In our tests on 61 crystals, our DFT code and VASP agreed within 0.05 eV on a centre and 1 point on a share nine times in ten, but another choice of orbitals often changes a share by 10 to 60% of itself, and typically moves a centre by 0.1 eV, or by 0.3 for an early metal's d and 0.7 for a metal's p."}, "notes": ["Our DFT code projects the states on free atoms' orbitals, made orthogonal by Löwdin's method, and our own script averages over energy, so counts and shares are approximate.", "A shell's centre is the mean energy of the middle 80% of its filled states, over all its element's atoms, and its marks are the means around their 10% and 90% points. Its count includes its share of the bonds, so a formally empty shell has one too.", "Energies are from the Fermi level, and states are counted down to −12 eV, or −17 for Cr 3d. A shell may have gaps between its marks, so its centre is a mean and needn't be a level. Weight in a distant band can pull a mark far out, and the centre too.", "Densities of states are of both spins, and are converged to about 5%, except beside narrow peaks and in dips. Those at the Fermi level are averaged over about 0.1 eV, so beside a steep edge they take in its tail.", "The rest of the states lies in shells that aren't named, such as most elements' outer s, or in no orbital, as between the atoms. Most metals' empty p shells aren't projected on, so their neighbours' counts and shares take in part of that weight.", "These states are calculated without spin–orbit coupling, which would split Pt 5d.", "The remaining notes are on the crystal's structure and ground state.", "r²SCAN puts the magnetic metals Cr, Fe and Co too low in energy beside many of their compounds, so one that has been made can seem unstable, most of all where that element is among its competing phases.", "r²SCAN can give a metal moments that are too large, or that the real one lacks, and can choose the wrong order."], "structure": {"cell": {"a": 3.849, "c": 7.368}, "sites": [["Cr", "2a", 0, 0, 0], ["Ni", "2b", 0, 0, 0.5], ["Pd", "2c", 0, 0.5, 0.25], ["Pt", "2d", 0, 0.5, 0.75]], "relaxed_in": "r²SCAN", "starting_structure": "a calculated one from the Alexandria database"}, "values": {"filled_shells": {"Cr 3d": {"electrons_per_atom": 4.9, "centre_eV": -2.11, "lower_mark_eV": -5.0, "upper_mark_eV": -0.4}, "Ni 3d": {"electrons_per_atom": 8.8, "centre_eV": -1.78, "lower_mark_eV": -4.0, "upper_mark_eV": -0.5}, "Pd 4d": {"electrons_per_atom": 9.3, "centre_eV": -3.47, "lower_mark_eV": -5.5, "upper_mark_eV": -1.2}, "Pt 5d": {"electrons_per_atom": 9.0, "centre_eV": -3.72, "lower_mark_eV": -5.5, "upper_mark_eV": -1.2}}, "states_at_the_fermi_level_per_eV_per_atom": 0.9, "mean_states_per_eV_per_atom_in_ranges_from_the_fermi_level": {"−1.5 to 0 eV": 1.48, "−0.3 to 0 eV": 1.0, "0 to 0.3 eV": 0.97, "0 to 1.5 eV": 0.57}, "shares_at_the_fermi_level_percent": {"Ni 3d": 34, "Cr 3d": 24, "Pt 5d": 18, "Pd 4d": 16, "the rest": 8}, "states_at_the_fermi_level_per_eV_per_atom_of_its_element": {"Cr 3d": 0.87, "Ni 3d": 1.21, "Pd 4d": 0.57, "Pt 5d": 0.65}}, "ground_state": {"method": "r²SCAN", "program": "our DFT code", "energy_above_hull_meV_per_atom": 60, "magnetic_order": "antiferromagnetic"}, "notes_on_the_results": {"notes": ["Within 1.5 eV of the Fermi level the density of states, per eV and atom and averaged over about 0.1 eV, is highest (1.98) at −1.20 eV. Within 1.5 eV of the Fermi level it is lowest (0.38) at +1.10 eV."]}, "run_times": {"this_property": ["Our DFT code, r²SCAN single point with density of states (8 atoms, 448 k-points, 2,700-point k-mesh for the density of states, spin-polarised): 94 s on 16 vCPUs (AMD EPYC)."]}}